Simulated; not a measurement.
{"material": "amorphous SiO₂/largely crystalline HfO₂ with an oxide layer of 75% V and 25% Ge", "family": "dipole layers between amorphous silica and largely crystalline hafnia", "design": {"dopant": "Ge", "codopant": "V", "share": 75}, "added_cations_1e14_per_cm2": {"Ge": 1.81, "V": 5.44}, "method": "Learned potentials made this structure. NEP89 quenched the two films, and PET-MAD relaxed them, and then, with every mass set to 25 u, melted the middle of the stack at 5000 K, held it at 3200 K for 4.5 ps, cooled it to 1400 K in 9 ps and then to 100 K, and relaxed it. r²SCAN at 500 eV (PAW, Γ point, dipole correction) then relaxed it for up to 12 steps, towards 0.12 eV/Å. Atoms tagged 0 stayed where the potentials put them, and those tagged 2 moved as one body. The undoped stacks' and crystalline oxides' values were calculated beforehand in the DFT code, with the same PAW files. A threshold shift is the vacuum step of a blank, which is the same stack with a layer of HfO₂, less this stack's.", "check_against_measurements": "This method missed its check: for six elements, differences between mean shifts were 0.32 V off, where 0.25 was allowed and predicting no change gives 0.44. That supports a large change's direction, and not its size. The other quantities are unchecked. No measured shift was compared for Ge. No measured shift was compared for V.", "limits": "There is no silicon channel, gate metal or fixed charge, and the layer was put at the interface by hand. The potentials have no explicit long-range electrostatics. PET-MAD's energies favour large dipoles more than r²SCAN's do, so it probably exaggerates differences between layers. The slab's free faces can set its gap. The melt's height is fixed by an assumed volume for each oxide, which the added thickness mostly repeats.", "note": "This is one small glass. Its step scatters from glass to glass by 0.6 to 1.2 V, depending on the layer, so only the mean of many is a prediction. A state's shares are as the DFT code divides it among the atoms, and another division would give other shares.", "zero_of_the_shifts": "The blank only adds HfO₂ to HfO₂, which should shift nothing, yet its vacuum step lies 0.26 ± 0.05 V from that of the stack with no layer, for an unknown cause. So the zero of these shifts is unsure by about that much, and those from the blank were mostly more negative than the measured ones.", "threshold_shift_of_all_cells_V": {"mean": -0.283, "standard_error": 0.065, "cells": 126, "mean_from_the_stack_with_no_layer": -0.012}, "r2SCAN": {"vacuum_step_hafnia_less_silica_eV": -0.763, "slab_gap_eV": 1.705, "highest_filled_state_shares": {"Si": 0.0, "O": 0.95, "Hf": 0.05, "V": 0.0, "Ge": 0.0}, "lowest_empty_state_shares": {"Si": 0.01, "O": 0.22, "Hf": 0.0, "V": 0.77, "Ge": 0.0}, "threshold_shift_V": -0.485, "largest_force_left_eV_per_angstrom": 0.046, "dopants": {"Ge": {"effective_coordination_number": 3.99, "oxygen_bond_angstrom": 1.766, "share_of_its_oxygens_on_Si": 0.43, "share_of_its_oxygens_on_Hf": 0.0}, "V": {"effective_coordination_number": 3.77, "oxygen_bond_angstrom": 1.715, "share_of_its_oxygens_on_Si": 0.23, "share_of_its_oxygens_on_Hf": 0.45}}, "Si_O_Si_bridges": 44, "oxygens_on_one_Si": 8, "O_O_bonds": 0}, "structure_from_the_learned_potentials": {"cell_angstrom": [10.5, 10.5, 30.0], "elements": "Si O O O O O O Si O Si O O Si O Si Si O O O O O O O Si O Si Si Si O Si O O Si O Si O O O Si Si O O O O O O Si Si O O O O O O Si Si O O O O O Si Si O O O O Si O Si O Si Hf O O Hf O O Hf Hf Hf O O Hf O O Hf O O O O O O Hf Hf O O Hf O O O O O O O O Hf O O Hf O O Hf Hf O O Hf O O O O O O Hf O Hf O O O Hf O O O Hf Hf Hf Hf O O O O O Hf Hf V O V O O Ge O O O O O V V O Ge O O O O O O O O V O V O", "tags": "111010101010111010011001010101100011111010010110000111001101001101000001211112221112221121212212111211121112221221221211222121111212212121212222111111111111111111111111111", "positions_angstrom": [[4.892, 6.088, 12.441], [1.878, 0.178, 11.169], [9.978, 3.613, 11.794], [4.388, 4.452, 6.277], [3.322, 8.664, 11.79], [7.135, 4.186, 6.21], [2.842, 2.313, 12.416], [8.097, 5.47, 6.586], [4.155, 4.652, 12.542], [2.338, 1.19, 6.022], [6.395, 1.229, 10.014], [5.652, 2.505, 7.655], [5.809, 7.656, 9.875], [7.229, 6.88, 9.794], [9.219, 4.902, 11.096], [0.326, 8.301, 8.647], [8.879, 8.636, 12.601], [5.387, 7.601, 8.255], [7.51, 8.94, 7.188], [6.852, 0.569, 12.465], [5.554, 9.35, 13.966], [2.685, 3.723, 7.99], [7.8, 0.941, 7.779], [0.661, 3.816, 10.631], [9.202, 10.196, 5.633], [5.981, 0.156, 11.156], [0.176, 9.542, 5.964], [2.735, 3.914, 12.649], [9.549, 5.746, 5.885], [3.112, 1.224, 11.258], [9.33, 6.33, 11.818], [5.148, 8.707, 5.993], [6.307, 1.23, 8.426], [0.181, 9.492, 7.579], [1.929, 9.042, 11.067], [6.394, 5.772, 12.951], [9.678, 8.22, 9.845], [4.94, 6.728, 10.927], [7.312, 5.355, 9.253], [5.132, 10.328, 6.25], [4.197, 7.037, 13.576], [1.743, 5.409, 6.05], [5.978, 4.854, 8.491], [1.953, 4.452, 11.339], [0.517, 6.892, 7.857], [3.404, 1.892, 9.799], [7.101, 5.645, 14.393], [0.481, 6.482, 6.283], [0.49, 7.967, 5.497], [2.345, 2.781, 5.564], [3.814, 0.568, 5.704], [6.037, 9.144, 10.525], [1.717, 8.614, 9.505], [2.82, 9.657, 14.439], [2.765, 4.144, 6.419], [6.256, 7.944, 6.925], [7.751, 4.494, 10.554], [8.113, 6.863, 14.504], [8.501, 5.274, 8.161], [4.474, 0.47, 11.659], [6.557, 0.323, 5.587], [7.849, 10.387, 6.518], [8.97, 8.19, 14.174], [0.772, 8.259, 11.88], [1.267, 0.123, 5.392], [0.954, 2.573, 9.659], [5.297, 0.058, 7.875], [2.272, 2.344, 8.735], [1.971, 1.234, 7.605], [5.749, 4.013, 7.101], [7.004, 6.656, 6.306], [9.759, 7.864, 11.456], [9.931, 2.176, 24.173], [7.882, 4.207, 14.45], [7.104, 4.043, 20.865], [0.451, 5.654, 20.443], [9.492, 9.277, 18.835], [3.533, 3.925, 24.599], [2.09, 7.424, 23.077], [4.681, 5.673, 24.165], [2.93, 3.736, 19.065], [1.964, 4.2, 14.056], [4.473, 7.224, 20.356], [9.929, 5.676, 24.181], [5.931, 5.674, 22.58], [5.973, 0.423, 24.547], [0.408, 2.146, 20.502], [1.837, 3.857, 20.898], [8.781, 7.427, 24.608], [1.484, 7.292, 17.044], [8.784, 0.432, 24.607], [1.814, 0.409, 20.934], [8.782, 3.924, 24.603], [4.68, 9.171, 24.171], [0.414, 9.222, 20.482], [0.68, 9.169, 22.596], [4.32, 7.029, 17.461], [8.376, 3.789, 19.222], [9.214, 7.571, 17.085], [0.724, 3.927, 24.546], [7.089, 7.334, 20.9], [10.495, 7.754, 14.687], [9.748, 0.406, 20.777], [3.208, 9.172, 22.783], [9.805, 7.458, 20.599], [7.94, 3.568, 17.044], [2.864, 7.6, 18.992], [8.46, 2.177, 22.784], [0.724, 0.426, 24.546], [7.346, 7.426, 23.074], [1.877, 1.85, 15.112], [3.532, 7.424, 24.598], [9.931, 9.175, 24.183], [5.724, 5.689, 20.551], [8.459, 9.178, 22.796], [3.205, 5.674, 22.782], [8.244, 0.475, 19.333], [0.687, 2.175, 22.59], [4.51, 4.08, 20.441], [6.992, 0.391, 20.968], [0.679, 5.678, 22.594], [3.211, 2.173, 22.789], [5.974, 3.93, 24.546], [5.564, 2.17, 20.465], [3.533, 0.422, 24.602], [5.599, 9.135, 20.424], [8.478, 9.37, 15.146], [4.508, 0.405, 20.728], [2.002, 5.637, 19.062], [7.347, 0.427, 23.079], [1.807, 7.486, 20.87], [8.458, 5.677, 22.793], [5.972, 7.42, 24.542], [8.386, 7.487, 19.16], [7.344, 3.927, 23.074], [3.067, 0.418, 19.204], [4.679, 2.174, 24.178], [7.019, 9.128, 19.027], [5.933, 2.18, 22.595], [9.83, 3.921, 20.726], [0.723, 7.426, 24.555], [5.934, 9.17, 22.589], [2.095, 3.924, 23.073], [2.096, 0.423, 23.075], [0.129, 6.885, 16.225], [9.493, 2.159, 19.0], [8.266, 2.9, 15.567], [10.342, 4.992, 9.881], [4.205, 2.106, 18.939], [3.951, 8.759, 13.448], [0.244, 10.141, 16.478], [0.152, 5.189, 15.849], [4.61, 1.294, 14.671], [1.696, 9.26, 18.942], [4.187, 9.218, 18.944], [5.4, 5.794, 17.288], [9.28, 9.637, 16.791], [6.073, 5.688, 15.658], [6.124, 0.55, 14.083], [9.346, 5.611, 18.972], [2.012, 3.747, 16.882], [1.708, 2.101, 18.971], [3.209, 0.425, 16.971], [9.974, 2.713, 15.498], [8.341, 0.46, 17.25], [6.979, 2.162, 19.102], [4.505, 4.488, 17.727], [3.081, 0.69, 15.356], [6.649, 5.928, 18.634], [1.135, 3.601, 15.53], [7.272, 1.523, 15.002]]}, "structure_after_r2SCAN": {"cell_angstrom": [10.5, 10.5, 30.0], "elements": "Si O O O O O O Si O Si O O Si O Si Si O O O O O O O Si O Si Si Si O Si O O Si O Si O O O Si Si O O O O O O Si Si O O O O O O Si Si O O O O O Si Si O O O O Si O Si O Si Hf O O Hf O O Hf Hf Hf O O Hf O O Hf O O O O O O Hf Hf O O Hf O O O O O O O O Hf O O Hf O O Hf Hf O O Hf O O O O O O Hf O Hf O O O Hf O O O Hf Hf Hf Hf O O O O O Hf Hf V O V O O Ge O O O O O V V O Ge O O O O O O O O V O V O", "tags": "111010101010111010011001010101100011111010010110000111001101001101000001211112221112221121212212111211121112221221221211222121111212212121212222111111111111111111111111111", "positions_angstrom": [[4.922, 6.002, 12.327], [1.913, 0.124, 11.131], [10.028, 3.595, 11.787], [4.388, 4.452, 6.277], [3.36, 8.58, 11.683], [7.135, 4.186, 6.21], [2.883, 2.246, 12.346], [8.097, 5.47, 6.586], [4.261, 4.532, 12.412], [2.338, 1.19, 6.022], [6.418, 1.222, 10.007], [5.652, 2.505, 7.655], [5.822, 7.624, 9.85], [7.242, 6.85, 9.798], [9.254, 4.853, 11.061], [0.326, 8.301, 8.647], [8.841, 8.576, 12.501], [5.387, 7.601, 8.255], [7.51, 8.94, 7.188], [6.895, 0.466, 12.414], [5.587, 9.19, 13.866], [2.685, 3.723, 7.99], [7.8, 0.941, 7.779], [0.696, 3.781, 10.617], [9.202, 10.196, 5.633], [6.016, 0.105, 11.108], [0.176, 9.542, 5.964], [2.824, 3.843, 12.552], [9.549, 5.746, 5.885], [3.153, 1.157, 11.198], [9.38, 6.286, 11.76], [5.148, 8.707, 5.993], [6.307, 1.23, 8.426], [0.181, 9.492, 7.579], [1.953, 8.994, 11.02], [6.45, 5.746, 12.768], [9.667, 8.217, 9.808], [4.924, 6.672, 10.835], [7.319, 5.33, 9.254], [5.132, 10.328, 6.25], [4.181, 6.904, 13.467], [1.743, 5.409, 6.05], [5.978, 4.854, 8.491], [2.017, 4.408, 11.271], [0.517, 6.892, 7.857], [3.43, 1.86, 9.754], [7.143, 5.502, 14.199], [0.481, 6.482, 6.283], [0.49, 7.967, 5.497], [2.345, 2.781, 5.564], [3.814, 0.568, 5.704], [6.074, 9.104, 10.48], [1.731, 8.588, 9.461], [2.811, 9.525, 14.28], [2.765, 4.144, 6.419], [6.256, 7.944, 6.925], [7.787, 4.442, 10.524], [8.169, 6.698, 14.378], [8.501, 5.274, 8.161], [4.504, 0.392, 11.597], [6.557, 0.323, 5.587], [7.849, 10.387, 6.518], [8.96, 8.064, 14.048], [0.783, 8.228, 11.824], [1.267, 0.123, 5.392], [0.961, 2.52, 9.666], [5.297, 0.058, 7.875], [2.272, 2.344, 8.735], [1.971, 1.234, 7.605], [5.749, 4.013, 7.101], [7.004, 6.656, 6.306], [9.774, 7.826, 11.399], [9.888, 1.998, 23.906], [7.9, 4.049, 14.183], [7.065, 3.863, 20.613], [0.433, 5.482, 20.183], [9.492, 9.111, 18.577], [3.49, 3.747, 24.333], [2.048, 7.246, 22.811], [4.639, 5.495, 23.899], [2.908, 3.56, 18.816], [2.097, 4.15, 13.967], [4.453, 7.042, 20.073], [9.886, 5.497, 23.915], [5.888, 5.496, 22.314], [5.93, 0.245, 24.28], [0.385, 1.98, 20.245], [1.802, 3.693, 20.631], [8.738, 7.249, 24.342], [1.584, 7.148, 16.753], [8.742, 0.254, 24.341], [1.785, 0.23, 20.676], [8.739, 3.746, 24.336], [4.637, 8.993, 23.905], [0.408, 9.053, 20.225], [0.638, 8.991, 22.33], [4.35, 6.846, 17.217], [8.355, 3.632, 18.997], [9.313, 7.387, 16.864], [0.681, 3.749, 24.279], [7.065, 7.158, 20.627], [10.514, 7.649, 14.469], [9.724, 0.232, 20.518], [3.166, 8.994, 22.517], [9.779, 7.296, 20.35], [7.968, 3.46, 16.805], [2.85, 7.432, 18.709], [8.417, 1.999, 22.517], [0.682, 0.248, 24.28], [7.303, 7.248, 22.808], [1.856, 1.732, 14.888], [3.49, 7.246, 24.332], [9.889, 8.997, 23.917], [5.69, 5.513, 20.298], [8.416, 9.0, 22.53], [3.162, 5.496, 22.516], [8.233, 0.319, 19.09], [0.645, 1.996, 22.324], [4.481, 3.914, 20.177], [6.959, 0.215, 20.695], [0.636, 5.5, 22.328], [3.169, 1.995, 22.523], [5.931, 3.752, 24.28], [5.546, 2.001, 20.198], [3.491, 0.244, 24.336], [5.588, 8.957, 20.144], [8.433, 9.214, 15.028], [4.492, 0.225, 20.465], [1.978, 5.466, 18.792], [7.304, 0.249, 22.813], [1.783, 7.313, 20.593], [8.415, 5.499, 22.527], [5.93, 7.242, 24.276], [8.38, 7.307, 18.925], [7.301, 3.749, 22.808], [3.052, 0.244, 18.968], [4.637, 1.996, 23.912], [7.022, 8.956, 18.752], [5.891, 2.002, 22.329], [9.799, 3.759, 20.487], [0.68, 7.248, 24.289], [5.891, 8.992, 22.323], [2.052, 3.745, 22.807], [2.053, 0.245, 22.809], [0.198, 6.746, 15.98], [9.473, 2.011, 18.761], [8.295, 2.781, 15.344], [10.371, 4.932, 9.84], [4.187, 1.935, 18.686], [3.98, 8.631, 13.341], [0.293, 9.974, 16.232], [0.176, 5.049, 15.593], [4.608, 1.132, 14.509], [1.679, 9.086, 18.677], [4.179, 9.047, 18.67], [5.398, 5.588, 17.04], [9.336, 9.5, 16.619], [6.079, 5.488, 15.419], [6.15, 0.387, 14.008], [9.335, 5.444, 18.727], [1.993, 3.582, 16.703], [1.691, 1.923, 18.724], [3.181, 0.28, 16.759], [9.996, 2.589, 15.259], [8.419, 0.352, 17.024], [6.964, 1.994, 18.837], [4.492, 4.284, 17.45], [3.056, 0.567, 15.159], [6.636, 5.715, 18.38], [1.156, 3.476, 15.329], [7.272, 1.394, 14.911]]}, "run_times": ["melt and quench of 2 cells with the learned potential PET-MAD, 64 runs (171 atoms): 2,425 to 5,981 s each on 4 vCPUs (AMD EPYC, Intel Xeon).", "r²SCAN relaxation, 128 runs (171 atoms): 120 to 1,253 s each on 16 vCPUs (AMD EPYC, Intel Xeon).", "HSE06 single point, 4 runs (171 atoms): 640 to 1,909 s each on 16 vCPUs (AMD EPYC, Intel Xeon)."]}